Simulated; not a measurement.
{"formula": "SrSi23", "space_group": "Pm-3n", "property": "orbital make-up of the electronic states", "method": {"name": "r²SCAN, with Löwdin's projections of the states", "program": "our DFT code", "known_error": "In our tests on 61 crystals, our DFT code and VASP agreed within 0.05 eV on a centre and 1 point on a share nine times in ten, but another choice of orbitals often changes a share by 10 to 60% of itself, and typically moves a centre by 0.1 eV, or by 0.3 for an early metal's d and 0.7 for a metal's p."}, "notes": ["Our DFT code projects the states on free atoms' orbitals, made orthogonal by Löwdin's method, and our own script averages over energy, so counts and shares are approximate.", "A shell's centre is the mean energy of the middle 80% of its filled states, over all its element's atoms, and its marks are the means around their 10% and 90% points. Its count includes its share of the bonds, so a formally empty shell has one too.", "Energies are from the Fermi level, and states are counted down to −17 eV. A shell may have gaps between its marks, so its centre is a mean and needn't be a level. Weight in a distant band can pull a mark far out, and the centre too.", "Densities of states are of both spins, and are converged to about 5%, except beside narrow peaks and in dips. Those at the Fermi level are averaged over about 0.1 eV, so beside a steep edge they take in its tail.", "The rest of the states lies in shells that aren't named, such as most elements' outer s, or in no orbital, as between the atoms. Most metals' empty p shells aren't projected on, so their neighbours' counts and shares take in part of that weight.", "The empty d shell of Sr is projected on for the shares, and not for the counts.", "The d shell of Sr is wide enough to take in part of the neighbours' states, so its weight at the Fermi level can be too high."], "structure": {"cell": {"a": 10.208}, "sites": [["Sr", "2a", 0, 0, 0], ["Si", "6c", 0.25, 0, 0.5], ["Si", "16i", 0.1844, 0.1844, 0.1844], ["Si", "24k", 0, 0.3092, 0.1166]], "relaxed_in": "r²SCAN", "starting_structure": "a calculated one from the Alexandria database"}, "values": {"filled_shells": {"Si 3p": {"electrons_per_atom": 2.8, "centre_eV": -4.53, "lower_mark_eV": -9.4, "upper_mark_eV": -2.2}}, "states_at_the_fermi_level_per_eV_per_atom": 0.25, "mean_states_per_eV_per_atom_in_ranges_from_the_fermi_level": {"−1.5 to 0 eV": 0.056, "−0.3 to 0 eV": 0.25, "0 to 0.3 eV": 0.32, "0 to 1.5 eV": 0.46}, "shares_at_the_fermi_level_percent": {"Si 3p": 69, "Sr 4d": 6, "the rest": 25}, "states_at_the_fermi_level_per_eV_per_atom_of_its_element": {"Sr 4d": 0.34, "Si 3p": 0.18}}, "ground_state": {"method": "r²SCAN", "program": "our DFT code", "energy_above_hull_meV_per_atom": 108, "magnetic_order": "none"}, "notes_on_the_results": {"notes": ["Within 1.5 eV of the Fermi level the density of states, per eV and atom and averaged over about 0.1 eV, is highest (0.67) at the upper end of that range. Unaveraged, it is under 0.002, as in a gap or a very light band, from about −1.74 to −0.39 eV.", "The remaining notes are on the crystal's structure and ground state.", "The ground state's Fermi level lies about 0.3 eV above a gap of about 1.4 eV, with 4 electrons between them for every 48 atoms."]}, "run_times": {"this_property": ["Our DFT code, r²SCAN single point with density of states, 2 runs (48 atoms, 4×4×4 k-mesh, 7×7×7 k-mesh for the density of states): 50 to 94 s each on 16 vCPUs (Intel Xeon).", "Of these, the runs added for the analysis of the shells (methods run: r²SCAN) used 13 vCPU-minutes.", "Of these, the runs added for the analysis of the Fermi level (methods run: r²SCAN) used 25 vCPU-minutes.", "A calculation may also rest on runs that weren't added for it."]}}